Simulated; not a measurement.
{"material": "amorphous Al₀.₉Si₀.₁O₁.₅₅ on 4H-SiC", "family": "amorphous insulators on GaN and silicon carbide", "design": {"channel": "4H-SiC", "host": "Al", "guest": "Si", "share": 0.1, "nitrogen": 0}, "what": "band alignment of amorphous Al₀.₉Si₀.₁O₁.₅₅ on 4H-SiC(0001)", "method": "The line-up is the mean of 10 stacks in r²SCAN, and the insulator's edges are the median of 6 vibrating cells in dielectric-dependent PBE0. All were quenched with the learned potential PET-MAD. The channel's edges are HSE06's, with spin–orbit coupling. The code is our DFT code, but for the channel's lattice and spin–orbit shift and the permittivity, which are VASP's. The interfaces are abrupt, with no interlayer. A stack has a gap if r²SCAN gives it over 0.3 eV at its one k-point. The others are averaged in, and the barriers are unsound if they are the majority. VASP is version 6.6.1, in our patched build r9 for the channel, and our patched build r10 for the permittivity. Stacks and cells of the glass are tested by their structures, with limits of our own, and those that fail are left out of the means. A stack fails if no chain of bonds leads through its insulator, if it holds a molecule of N₂, or if it partly crystallised. A cell of the glass fails for either of the last two reasons, and also counts as partly crystallised if neighbouring cations' bond-order vectors q₆ overlap by over 0.5 on average. One with a bond between two anions is also run in r²SCAN on 2×2×2 k-points, and fails unless it has a gap of at least 0.5 eV there. Any that fail several tests are counted under only one. The method's own check against measurements was made without these tests. PET-MAD gives forces in two ways, as the gradient of its energy and by a quicker direct prediction, which needn't agree with it. The glass alone was quenched with the gradient. The stacks, and the glasses in the method's own check against measurements, were quenched with the direct forces. On average, the middles of the stacks' films are 94% as dense as the glass. The optical permittivity is from r²SCAN in VASP.", "check_against_measurements": {"summary": "Barriers for holes were compared with 18 photoemission values from three groups, mostly of simple oxides on GaN. A change of insulator within one group's values was 0.63 eV off, against 1.03 eV for predicting no change, but among the metal oxides alone it was hardly better than predicting no change. Barriers for electrons failed the same check (1.6 eV off, no better than no change), and oxynitrides, the interface's own dipole and the other properties are unchecked.", "properties": {"barrier for holes": {"bar": "missed, with an error in a change of 0.63 eV, where 0.5 was allowed and predicting no change gives 1.03", "least_change_taken_as_resolved": "0.65 eV"}}, "failed": {"barrier for electrons": "an error in a change of 1.63 eV, against a bar of 0.50 and 1.60 for predicting no change"}}, "known_limit": "Against 12 measured cases on GaN and SiC, ten of this method's conduction edges were within about 0.8 eV, as often high as low. MgO's was about 3 eV too low, and that of an oxide of Al and Ti 1.5 eV too high. So a change in the barrier for electrons between insulators was no better than predicting none.", "caveats": ["By our own rule, a cell is partly crystallised if its cations' strongest Bragg peak is over half a perfect crystal's. Glassy ones have 0.15 to 0.4 of it, and some lie between.", "The hybrid's gaps of these glasses can miss those of real films by about 2 eV either way. Silica's is 9.9 eV against a measured 8.9 (Afanas'ev and Stesmans, 2000), and MgO's barriers on GaN are 2.3 eV for holes and 0.1 for electrons, against a measured 1.2 and 2.8 (Supardan and colleagues, 2019)."], "against_photoemission": "This very pair wasn't compared. In the check's Al₂O₃ on 4H-SiC, the insulator's conduction edge over the channel's valence edge is 0.82 eV below one group's measured value, and the barrier for holes is 0.71 eV above one group's measured value. This design may miss by another amount.", "percent_of_stacks_with_a_gap": 100.0, "channel_gap_ev": 3.137, "values": {"electron_barrier_ev": 1.22, "hole_barrier_ev": 3.078, "insulator_gap_ev": 7.436, "density_g_cm3": 2.859, "optical_permittivity": 2.587}, "standard_errors_of_sampling": {"electron_barrier_ev": 0.255, "hole_barrier_ev": 0.277, "insulator_gap_ev": 0.129, "density_g_cm3": 0.05, "optical_permittivity": 0.032}, "tests_of_the_structures": {"stacks": {"calculated": 10, "passed": 10}, "cells_of_the_glass": {"calculated": 6, "passed": 6}}, "definitions": "The barrier for holes is the channel's valence edge less the insulator's, and that for electrons is the insulator's conduction edge less the channel's. By our own rule, the glass's valence edge passes over one filled level for every 20 anions, which in oxides usually puts it 0.2 to 0.7 eV under the highest, and with nitrogen can put it further. Its conduction edge passes over up to as many empty levels that are spread over fewer than ten atoms.", "run_times": ["r²SCAN and HSE06 on the channel's crystal in our DFT code (8 atoms): 8 s on 16 vCPUs (Intel Xeon).", "melt and quench of the insulator on the channel with PET-MAD, 10 runs (292 atoms): 737 to 6,252 s each on 16 vCPUs (AMD EPYC, Intel Xeon).", "r²SCAN relaxation of the stack in our DFT code, 10 runs (388 atoms): 120 to 407 s each on 16 vCPUs (AMD EPYC, Intel Xeon).", "melt, quench and vibrations of the glass with PET-MAD, on its energy's gradient, 6 runs (125 atoms): 4,463 to 4,611 s each on 4 vCPUs (AMD EPYC).", "r²SCAN relaxation of the glass in our DFT code, 6 runs (125 atoms): 143 to 1,448 s each on 16 vCPUs (AMD EPYC, Intel Xeon).", "levels of the glass in our DFT code, once with HSE06 and twice with dielectric-dependent PBE0, 6 runs (125 atoms): 157 to 767 s each on 16 vCPUs (AMD EPYC, Intel Xeon)."]}